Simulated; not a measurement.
{"formula": "BaScPd2Ga2", "space_group": "P-3m1", "property": "Bader charges", "method": {"name": "r²SCAN, with Bader's analysis of the density", "program": "our DFT code", "known_error": "In our tests on over 100 crystals, our DFT code's and VASP's mean charges of an element differed by 0.01 e in the median, and by about 0.3 e at most, in perchlorates, where our DFT code's match a calculation with all the electrons."}, "notes": ["A Bader charge is not an oxidation state: in a salt it's usually smaller, and in an alloy it also counts how the atoms share the space.", "Our own script averages the atoms' charges, and gives any maximum of the density on a bond between two like atoms of a non-metal or metalloid to those atoms.", "Electrons between the atoms, as in an electride, count as an atom's unless the density has a maximum there."], "structure": {"cell": {"a": 4.471, "c": 7.681}, "sites": [["Ba", "1a", 0, 0, 0], ["Sc", "1b", 0, 0, 0.5], ["Pd", "2d", "1/3", "2/3", 0.3257], ["Ga", "2d", "1/3", "2/3", 0.6796]], "relaxed_in": "r²SCAN", "starting_structure": "a calculated one from the Alexandria database"}, "values": {"mean_charges_e": {"Ba": 1.25, "Sc": 1.59, "Pd": -1.21, "Ga": -0.21}, "mean_basin_volumes_Å3": {"Ba": 29.1, "Sc": 11.2, "Pd": 25.9, "Ga": 20.5}}, "ground_state": {"method": "r²SCAN", "program": "our DFT code", "energy_above_hull_meV_per_atom": 5, "magnetic_order": "none"}, "run_times": {"this_property": ["Our DFT code, r²SCAN single point with Bader charges (6 atoms, 847 k-points): 18 s on 4 vCPUs (AMD EPYC)."]}}